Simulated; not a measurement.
{"property": "XPS core-level shifts at a defect", "host": "wurtzite ZnO", "formula": "ZnO", "space_group": "P6_3mc", "defect": "Al on a site of Zn next to Sn on a site of Zn", "symbol": "Al_Zn–Sn_Zn(+1)", "charge": 1, "series": ["Core-level shifts of Sn in wurtzite ZnO", "Core-level shifts of Al in wurtzite ZnO", "Core-level shifts of the host's atoms around a guest on a site of Zn next to Sn on a site of Zn in wurtzite ZnO"], "method": "Every value is calculated by DFT, and not measured, in the plane-wave PAW program VASP 6.6.1. The cell has 140 sites, on a lattice from r²SCAN in our DFT code, with one mean-value k-point, a cutoff of 410 eV, a finer grid for the density than usual and the PAW files Al_GW, O, Sn_d and Zn. The start is the lowest state of this charge in an earlier search of many sites, shapes and spins, in r²SCAN and HSE06. Its relaxation is in the meta-GGA r²SCAN, as a closed shell. That state's bonds, charges and core levels are used to choose at most three atoms, within 5.5 Å of the defect. On that structure, r²SCAN, the screened hybrid HSE06 and the GGA PBEsol give each one's binding energy as the difference of two total energies (ΔSCF), without and with a whole core hole. Its electron leaves the cell, the valence electrons relax, and the atoms and the other core electrons are held. The hole has no spin, and there is no spin–orbit coupling. Such an energy holds a constant of the PAW file, so only its shift is given, from a reference in the same supercell. Our own code aligns each cell with the perfect one by its far atoms' core levels, and takes out the potential of a charged defect's images, as Kumagai and Oba's point charges (Phys. Rev. B 89, 195205) in the crystal's calculated static permittivity. Bader charges are from critic2, with the smooth valence density summed in the whole density's basins, so they can differ from all-electron ones. The warm-ups start from neutral atoms' density, which in a charged cell draws a harmless warning from VASP's mixer (BRMIX).", "definitions": "A positive shift is to a higher binding energy. It's that between two peaks of one sample, with one Fermi level, in the limit of few defects. A defect that moves the Fermi level also moves all the peaks together, which isn't counted. A charged defect's own potential is counted, with no screening by free carriers or by a nearby defect of the other sign. The initial-state part is from the Kohn–Sham core level in the ground state, and the screening part is the rest, which is negative where the electrons screen the hole better than at the reference. The final state is the one that an SCF with a closed shell reached, and there are no satellites, widths or intensities. Few atoms lie beside a dilute defect, so a shift doesn't show that its peak could be seen. A small v is a vacancy.", "lab_check": "This method missed its lab check, whose mark was a mean miss of 25%. On 36 shifts of a host's atom with one or two known bonds changed, r²SCAN's mean miss was 0.63 eV, or 56% of the measured shifts' mean size (59% in HSE06 and 52% in PBEsol). Of the 34 that were measured at 0.3 eV or more, it gave 33 the right sign and 1 almost no shift, but it gave the smaller shift of Si–H in silicon the wrong sign. All are lines of O, C, Si, Ge or As, so no metal's line was checked, and none was measured at a lone defect in a bulk crystal. They are of the same bond at a surface, at an interface or in a film, where its strain, screening and charge differ. Our shift was too large in 13 of the 14 where our defect was charged (mostly O–H), and too small in 15 of the 22 where it was neutral. On 6 shifts between two forms of a guest, mostly in heavily doped or implanted samples, r²SCAN's mean miss was 2.55 eV (89%), with every sign right. Most of that miss is from two shifts in SiO₂ between forms of opposite charge, which it made about 2.5 times too large.", "known_error": "In our tests in r²SCAN, a cell about twice as large moved 35 shifts at 16 charged defects by a mean 0.02 eV (1.5% of their mean size) and at most 0.08, and 12 shifts at 6 neutral ones by a mean 0.04 eV (6%) and at most 0.15, at a deep defect in silicon. A cutoff of 600 eV with harder PAW files for the light elements moved 20 shifts by a mean 0.01 eV (0.7%). Like atoms' core levels in the perfect cells differ by up to 0.04 eV, and mostly by under 0.01, so a shift of under 0.1 eV means little. Searching 61 defects again, with three times the random moves, found a lower state at 7 of their 183 stable charges (4%).", "notes": ["In our tests on a few gas molecules, the frozen core of this PAW file for Al put two Al 2p shifts a mean 0.15 eV (12%) off all-electron ΔSCF's in PySCF."], "lines": [{"line": "Sn 3d", "atom": "Sn1", "which": "the defect's own Sn", "neighbours_in_r²SCAN": "4 O at 2.11 to 2.39 Å", "Bader_charge_in_r²SCAN_e": 1.54, "against": "the line of Sn_Zn(+2) in the same crystal", "shift_eV": {"r²SCAN": -1.93, "HSE06": -2.2, "PBEsol": -1.66}, "agreement_between_methods": "The three methods agree on the sign. They span 0.54 eV, or 28% of their mean size.", "parts_in_r²SCAN_eV": {"initial_state": -1.46, "screening": -0.47}, "alignment_and_images_included_in_r²SCAN_eV": -0.31, "reference_sites_in_r²SCAN": [{"neighbours": "4 O at 1.97 to 1.99 Å", "Bader_charge_e": 2.32}]}, {"line": "Al 2p", "atom": "Al2", "which": "the defect's own Al", "neighbours_in_r²SCAN": "4 O at 1.76 to 1.80 Å", "Bader_charge_in_r²SCAN_e": 2.47, "against": "the line of Al_Zn(+1) in the same crystal", "shift_eV": {"r²SCAN": -0.22, "HSE06": -0.28, "PBEsol": -0.17}, "agreement_between_methods": "The three methods agree on the sign. They span 0.11 eV, or 49% of their mean size.", "parts_in_r²SCAN_eV": {"initial_state": -0.16, "screening": -0.06}, "alignment_and_images_included_in_r²SCAN_eV": 0.16, "reference_sites_in_r²SCAN": [{"neighbours": "4 O at 1.79 Å", "Bader_charge_e": 2.48}]}, {"line": "O 1s", "atom": "O3", "which": "the O whose bonds the defect changes most, or one of several such, which is on or near a site of its own, 1.8 Å from the nearest part of the defect", "neighbours_in_r²SCAN": "1 Al at 1.76 Å, 2 Zn at 2.00 Å and 1 Sn at 2.39 Å", "Bader_charge_in_r²SCAN_e": -1.44, "against": "the line of O in the perfect crystal", "shift_eV": {"r²SCAN": 0.11, "HSE06": 0.05, "PBEsol": 0.19}, "agreement_between_methods": "The three methods don't settle the sign, as at least one is within 0.1 eV of zero. They span 0.14 eV, or 120% of their mean size.", "parts_in_r²SCAN_eV": {"initial_state": 0.22, "screening": -0.11}, "alignment_and_images_included_in_r²SCAN_eV": 0.56, "reference_sites_in_r²SCAN": [{"neighbours": "4 Zn at 1.97 to 1.98 Å", "Bader_charge_e": -1.27}]}], "structure_in_r²SCAN": {"shape": "One Sn lies on a 4-fold site of Zn, with 4 O at 2.11 to 2.39 Å. One Al lies on a 4-fold site of Zn, with 4 O at 1.76 to 1.80 Å. Those two atoms are 3.40 Å apart.", "largest_force_eV_per_Å": 0.03, "triplet_above_the_closed_shell_at_this_structure_and_k_point_eV": 1.16, "nearest_and_most_shifted_atoms": {"columns": "atom, x, y and z (Å from the defect's middle), Bader charge (e), and initial-state shift (eV; Al 2p, O 1s, Sn 3d and Zn 2p) from its own site in the perfect crystal, or for one of the defect's own atoms from its reference", "rows": ["Sn1 -0.783 -0.456 1.435 +1.54 -1.46", "Al2 0.783 0.457 -1.435 +2.47 -0.16", "O3 1.032 0.603 0.296 -1.44 +0.22", "O4 2.205 -0.472 -1.971 -1.44 +0.68", "O5 0.695 2.152 -1.974 -1.44 +0.67", "O6 -0.733 -0.421 -1.848 -1.45 +0.88", "O7 -2.579 0.360 0.685 -1.28 +0.82", "O8 -0.981 -2.422 0.686 -1.28 +0.82", "O9 -1.046 -0.597 3.569 -1.28 +0.46", "Zn10 0.660 0.391 3.996 +1.25 +0.56", "O11 0.690 0.401 -4.532 -1.28 +0.40", "Zn12 3.918 0.391 -1.265 +1.28 +0.51", "Zn13 2.355 -0.509 1.308 +1.26 +0.60", "Zn14 2.316 -0.556 -3.986 +1.27 +0.46", "Zn15 2.302 3.205 -1.276 +1.28 +0.51", "Zn16 0.676 2.290 -3.989 +1.27 +0.44", "Zn17 -0.919 -0.526 -3.916 +1.27 +0.61", "Zn18 -2.531 0.401 -1.319 +1.27 +0.77", "Zn19 -0.921 -2.394 -1.314 +1.27 +0.76"]}, "references": {"Al_Zn(+1)": "One Al lies on a 4-fold site of Zn, with 4 O at 1.79 Å.", "Sn_Zn(+2)": "One Sn lies on a 4-fold site of Zn, with 4 O at 1.97 to 1.99 Å."}, "primitive_cell_Å": ["3.2354 0.0000 0.0000", "-1.6177 2.8020 0.0000", "0.0000 0.0000 5.2115"], "supercell_matrix": [[2, 4, -1], [1, -3, -1], [-4, -3, -1]], "nearest_image_Å": 12.4}, "run_times": ["r²SCAN relaxation in VASP, with core levels and a triplet's single point, 3 runs (140 atoms): 917 to 1,672 s each on 16 vCPUs (AMD EPYC, Intel Xeon).", "r²SCAN relaxation of the perfect cell in VASP, with core levels (140 atoms): 606 s on 16 vCPUs (AMD EPYC).", "r²SCAN single point in VASP, and its Bader charges in critic2, 4 runs (140 atoms): 423 to 670 s each on 16 vCPUs (AMD EPYC).", "r²SCAN single points without a core hole and with each, in VASP, from a semilocal warm-up, 4 runs (140 atoms): 648 to 870 s each on 16 vCPUs (AMD EPYC, Intel Xeon).", "HSE06 single point without a core hole, in VASP, from a semilocal warm-up, 4 runs (140 atoms): 999 to 1,741 s each on 16 vCPUs (AMD EPYC, Intel Xeon).", "HSE06 single point with a core hole, in VASP, from a semilocal warm-up, 6 runs (140 atoms): 931 to 1,996 s each on 16 vCPUs (AMD EPYC, Intel Xeon).", "PBEsol single points without a core hole and with each, in VASP, from a semilocal warm-up, 4 runs (140 atoms): 402 to 889 s each on 16 vCPUs (AMD EPYC).", "PBEsol single point without a core hole, in VASP, from a semilocal warm-up (140 atoms): 241 s on 16 vCPUs (AMD EPYC)."]}